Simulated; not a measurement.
{"formula": "TbAuIn", "space_group": "P-62m", "property": "Mössbauer parameters", "of": {"nucleus": "197Au"}, "method": {"name": "r²SCAN", "program": "our DFT code", "known_error": "Those of linear gold(I) were 11 to 38% too small, and those of square-planar gold(III) up to 1.9 mm/s off, most of all where the measured one is near zero."}, "notes": ["Spin–orbit coupling is left out, which can move the gradients at and beside Au and In. In our tests it moved some heavy elements' by next to nothing, and Bi's in Bi₂Se₃ by over half.", "The line was fitted to shifts from −1.47 to +2.45 mm/s, so one outside that range may be further off.", "The remaining notes are on the crystal's structure and ground state.", "Tb is calculated as trivalent, with its 4f electrons held in the core, so their moment and levels are left out. Its PAW file is pslibrary's, regenerated with an added f projector that was set by agreement with VASP.", "The ground state's values with spin–orbit coupling are our DFT code's without it, plus the changes that VASP finds in r²SCAN, since our DFT code can't add it with our PAW files that hold 4f electrons in the core."], "caution": "Some of these results are doubtful; see the notes after them.", "values": {"sites": {"Au1": {"isomer_shift_mm_per_s": null, "quadrupole_splitting_mm_per_s": 1.63, "Vzz_1e21_V_per_m2": 15.4, "asymmetry": 0, "Vzz_axis": "along c"}, "Au2": {"isomer_shift_mm_per_s": null, "quadrupole_splitting_mm_per_s": 2.2, "Vzz_1e21_V_per_m2": 20.7, "asymmetry": 0, "Vzz_axis": "along c"}}}, "structure": {"cell": {"a": 7.758, "c": 3.938}, "sites": [["Tb", "3f", 0.4038, 0, 0], ["Au", "1a", 0, 0, 0], ["Au", "2d", "1/3", "2/3", 0.5], ["In", "3g", 0.7386, 0, 0.5]], "relaxed_in": "r²SCAN", "starting_structure": "a measured one from the Crystallography Open Database"}, "ground_state": {"method": "r²SCAN", "program": "our DFT code", "energy_above_hull_meV_per_atom": 0, "magnetic_order_without_4f_moments": "none"}, "notes_on_the_results": {"notes": ["The parameters are for atoms at rest. Velocities are for the γ ray of 77.3 keV. The splitting has the sign of eQVzz, for the ground level's tabulated quadrupole moment Q of +547 mb (Stone, IAEA, INDC(NDS)-0833, 2021). A site's number counts its element's sites in the structure's order.", "At Au1 the isomer shift comes out as +4.35 mm/s.", "At Au1, a coarser mesh of k-points changes the quadrupole splitting by 0.25 mm/s.", "At Au2 the isomer shift comes out as +5.05 mm/s.", "By Löwdin's projections in our DFT code, Au1's d orbitals hold 9.55 electrons, and dxy + dx²−y² − (dxz + dyz)/2 − dz² is 0.00, with z along the axis of Vzz; Au2's d orbitals hold 9.54 electrons, and dxy + dx²−y² − (dxz + dyz)/2 − dz² is −0.02, with z along the axis of Vzz. These counts move charge from anions to cations, so they compare only between sites with like neighbours, and to about 0.03 electron. A positive imbalance makes Vzz more positive, but uneven p orbitals, which aren't counted, often outweigh it.", "The isomer shift is against a source in Pt, from the density at the nucleus by a straight line that is fitted to the measured shifts of 12 sites. It misses those by nearly a fifth of their range, so the shift isn't given as a value. Any hyperfine field from the 4f moments of Tb is left out.", "The remaining notes are on the crystal's structure and ground state.", "Learned potentials relaxed some other structures of this formula and put them higher, and DFT didn't calculate them, so one may still be lower."]}, "run_times": {"this_property": ["Our DFT code, r²SCAN single point with electric field gradients (9 atoms, 2,541 k-points): 2.2 min on 4 vCPUs (Intel Xeon).", "Our DFT code, r²SCAN single point with electric field gradients on a coarser k-mesh as a check (9 atoms, 1,024 k-points): 40 s on 4 vCPUs (Intel Xeon).", "Our DFT code, r²SCAN single point (9 atoms, 637 k-points): 40 s on 4 vCPUs (AMD EPYC).", "Together these used 14 vCPU-minutes."]}}